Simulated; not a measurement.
{"series": "Loss of an alkene from StBu in Si(StBu)Z3, in the gas", "what_changes": "the ligand Z, which stays", "about": "These values are gathered from the members' own records, and the series may have further members that aren't given here. A pair of members is compared in the methods that have both. The methods disagree on it if two put it in opposite orders, each by more than any stated margin, and it's otherwise too close to tell if one is within that margin. Signs are counted likewise. A percentage is null where the mean size is within the margin. Agreement between methods doesn't show that they're right.", "quantities": [{"quantity": "the reaction's enthalpy at 298 K, in kJ/mol", "methods_and_checks": ["Single points, in Gaussian bases, on PBE0-D3(BJ) structures, with shared vibrational and spin–orbit terms. CCSD(T) is in a triple-zeta basis, with MP2's correction to quadruple zeta. A member may never have been made. The check that follows covers only the members that are marked as within it. On 16 measured enthalpies of reductive elimination (of H2, CH4, SiH4 or a halogen, mostly from groups 13 and 14), ωB97M-V is off by a mean of 11 kJ/mol (3.7%), and passes the marks that were set beforehand."], "members": [{"member": "SiH3(StBu) (Z = H)", "ωB97M-V": 73.4, "PBE0-D3(BJ)": 82.2, "r²SCAN-D4": 74.5, "ωB97M(2)": 76.8, "CCSD(T)": 73.6}, {"member": "SiMe3(StBu) (Z = Me)", "ωB97M-V": 65.7, "PBE0-D3(BJ)": 73.3, "r²SCAN-D4": 65.3, "ωB97M(2)": 68.8, "CCSD(T)": 66.6}, {"member": "SiF3(StBu) (Z = F)", "ωB97M-V": 78.2, "PBE0-D3(BJ)": 86.3, "r²SCAN-D4": 79.9, "ωB97M(2)": 80.8, "CCSD(T)": 76.9}, {"member": "SiCl3(StBu) (Z = Cl)", "ωB97M-V": 77.4, "PBE0-D3(BJ)": 86.4, "r²SCAN-D4": 78.1, "ωB97M(2)": 81.3, "CCSD(T)": 77.8}, {"member": "Si(NMe2)3(StBu) (Z = NMe2, dimethylamido)", "ωB97M-V": 66.6, "PBE0-D3(BJ)": 73.4, "r²SCAN-D4": 65.2, "ωB97M(2)": 69.4, "CCSD(T)": 66.8}, {"member": "Si(OMe)3(StBu) (Z = OMe, methoxo)", "ωB97M-V": 75.8, "PBE0-D3(BJ)": 83.1, "r²SCAN-D4": 75.9, "ωB97M(2)": 78.7, "CCSD(T)": 75.5}], "agreement": {"margin": 4.0, "all methods": {"on_each_member's_sign": {"agree": 6, "disagree": 0}, "on_each_pair's_order": {"agree": 8, "disagree": 0, "too_close_to_tell": 7}}, "PBE0-D3(BJ) against ωB97M-V": {"on_each_member's_sign": {"agree": 6, "disagree": 0}, "on_each_pair's_order": {"agree": 9, "disagree": 0, "too_close_to_tell": 6}, "mean_difference": 7.93, "mean_absolute_difference_as_percent_of_the_mean_size": 10.9, "mean_absolute_difference_in_changes_between_members_as_percent_of_their_mean_size": 16.4}, "r²SCAN-D4 against ωB97M-V": {"on_each_member's_sign": {"agree": 6, "disagree": 0}, "on_each_pair's_order": {"agree": 9, "disagree": 0, "too_close_to_tell": 6}, "mean_difference": 0.3, "mean_absolute_difference_as_percent_of_the_mean_size": 1.2, "mean_absolute_difference_in_changes_between_members_as_percent_of_their_mean_size": 21.2}, "ωB97M(2) against ωB97M-V": {"on_each_member's_sign": {"agree": 6, "disagree": 0}, "on_each_pair's_order": {"agree": 8, "disagree": 0, "too_close_to_tell": 7}, "mean_difference": 3.12, "mean_absolute_difference_as_percent_of_the_mean_size": 4.3, "mean_absolute_difference_in_changes_between_members_as_percent_of_their_mean_size": 8.7}, "CCSD(T) against ωB97M-V": {"on_each_member's_sign": {"agree": 6, "disagree": 0}, "on_each_pair's_order": {"agree": 8, "disagree": 0, "too_close_to_tell": 7}, "mean_difference": 0.0167, "mean_absolute_difference_as_percent_of_the_mean_size": 0.8, "mean_absolute_difference_in_changes_between_members_as_percent_of_their_mean_size": 13.5}}}, {"quantity": "the saddle point's enthalpy over the separate reactants at 298 K, in kJ/mol", "methods_and_checks": ["Single points, in Gaussian bases, on PBE0-D3(BJ) structures, with shared vibrational and spin–orbit terms. CCSD(T) is in a triple-zeta basis, with MP2's correction to quadruple zeta. A member may never have been made. The check that follows covers only the members that are marked as within it. A check on 9 measured activation energies (of β-hydride elimination from alkyls of B, Al and Ga, and of the decay of SiH4, Si2H6 and GeH4) missed its marks, as only 5 gave a saddle in PBE0. With ωB97M-V added for such saddles, 9 of the same cases give one, and ωB97M-V is off by a mean of 10 kJ/mol (6.3%), and most on Si2H6, whose saddle lies under its products. Its changes between like molecules are 83% off, and too few are clear for a verdict."], "members": [{"member": "SiH3(StBu) (Z = H)", "ωB97M-V": 223.1, "PBE0-D3(BJ)": 207.6, "r²SCAN-D4": 188.6, "ωB97M(2)": 231.2, "CCSD(T)": 233.0}, {"member": "SiMe3(StBu) (Z = Me)", "ωB97M-V": 233.7, "PBE0-D3(BJ)": 216.7, "r²SCAN-D4": 197.2, "ωB97M(2)": 239.7, "CCSD(T)": 239.3}, {"member": "SiF3(StBu) (Z = F)", "ωB97M-V": 183.1, "PBE0-D3(BJ)": 174.7, "r²SCAN-D4": 158.7, "ωB97M(2)": 193.7, "CCSD(T)": 200.3}, {"member": "SiCl3(StBu) (Z = Cl)", "ωB97M-V": 178.4, "PBE0-D3(BJ)": 170.8, "r²SCAN-D4": 154.5, "ωB97M(2)": 188.9, "CCSD(T)": 194.9}, {"member": "Si(NMe2)3(StBu) (Z = NMe2, dimethylamido)", "ωB97M-V": 222.8, "PBE0-D3(BJ)": 209.4, "r²SCAN-D4": 189.2, "ωB97M(2)": 231.5, "CCSD(T)": 234.0}, {"member": "Si(OMe)3(StBu) (Z = OMe, methoxo)", "ωB97M-V": 206.2, "PBE0-D3(BJ)": 195.5, "r²SCAN-D4": 178.0, "ωB97M(2)": 215.4, "CCSD(T)": 220.5}], "agreement": {"margin": 4.0, "all methods": {"on_each_member's_sign": {"agree": 6, "disagree": 0}, "on_each_pair's_order": {"agree": 13, "disagree": 0, "too_close_to_tell": 2}}, "PBE0-D3(BJ) against ωB97M-V": {"on_each_member's_sign": {"agree": 6, "disagree": 0}, "on_each_pair's_order": {"agree": 13, "disagree": 0, "too_close_to_tell": 2}, "mean_difference": -12.1, "mean_absolute_difference_as_percent_of_the_mean_size": 5.8, "mean_absolute_difference_in_changes_between_members_as_percent_of_their_mean_size": 17.2}, "r²SCAN-D4 against ωB97M-V": {"on_each_member's_sign": {"agree": 6, "disagree": 0}, "on_each_pair's_order": {"agree": 14, "disagree": 0, "too_close_to_tell": 1}, "mean_difference": -30.2, "mean_absolute_difference_as_percent_of_the_mean_size": 14.5, "mean_absolute_difference_in_changes_between_members_as_percent_of_their_mean_size": 23.9}, "ωB97M(2) against ωB97M-V": {"on_each_member's_sign": {"agree": 6, "disagree": 0}, "on_each_pair's_order": {"agree": 14, "disagree": 0, "too_close_to_tell": 1}, "mean_difference": 8.85, "mean_absolute_difference_as_percent_of_the_mean_size": 4.3, "mean_absolute_difference_in_changes_between_members_as_percent_of_their_mean_size": 7.4}, "CCSD(T) against ωB97M-V": {"on_each_member's_sign": {"agree": 6, "disagree": 0}, "on_each_pair's_order": {"agree": 14, "disagree": 0, "too_close_to_tell": 1}, "mean_difference": 12.5, "mean_absolute_difference_as_percent_of_the_mean_size": 6.0, "mean_absolute_difference_in_changes_between_members_as_percent_of_their_mean_size": 19.6}}}]}